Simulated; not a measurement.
{"formula": "Sr2Pt2Ag", "space_group": "Immm", "property": "electric field gradients and quadrupole couplings", "method": {"name": "r²SCAN", "program": "dft", "known_error": "These runs use's own PAW data, which differ from the ground state's."}, "notes": ["The gradients are for atoms at rest. Vzz is the tensor's principal value of largest size. A coupling is the size of eQVzz/h, for the isotope's tabulated quadrupole moment Q (Stone, IAEA, INDC(NDS)-0833, 2021).", "Spin–orbit coupling is left out, which can move the gradients at and beside Pt. In our tests it moved some heavy elements' by next to nothing, and Bi's in Bi₂Se₃ by over half.", "We haven't compared a gradient at Pt with measurement, so the known error doesn't cover it."], "caution": "Some of these results are doubtful; see the notes after them.", "values": {"sites": {"Sr": {"Vzz_1e21_V_per_m2": -5.46, "asymmetry": 0.99, "isotope": "87Sr", "quadrupole_coupling_size_MHz": 40.3, "highest_NQR_line_MHz": 6.14}, "Pt": {"Vzz_1e21_V_per_m2": 29.8, "asymmetry": 0.94, "Vzz_axis": "along c"}, "Ag": {"Vzz_1e21_V_per_m2": 13.0, "asymmetry": 0.95}}}, "structure": {"cell": {"a": 4.625, "b": 5.772, "c": 8.994}, "sites": [["Sr", "4i", 0, 0, 0.3012], ["Pt", "4g", 0, 0.2669, 0], ["Ag", "2b", 0, 0.5, 0.5]], "relaxed_in": "r²SCAN", "starting_structure": "a calculated one from the Alexandria database"}, "ground_state": {"method": "r²SCAN", "program": "dft", "energy_above_hull_meV_per_atom": 0, "magnetic_order": "none"}, "notes_on_the_results": {"notes": ["By Löwdin's projections in the DFT code, Pt's d orbitals hold 9.18 electrons, and dxy + dx²−y² − (dxz + dyz)/2 − dz² is −0.07, with z along the axis of Vzz. These counts move charge from anions to cations, so they compare only between sites with like neighbours, and to about 0.03 electron. A positive imbalance makes Vzz more positive, but uneven p orbitals, which aren't counted, often outweigh it.", "The gradient at Pt is what is left of large parts that cancel.", "At Sr and Ag, a coarser mesh of k-points may change the gradient by up to a quarter, or by 0.04 × 10²¹ V/m² where it is small.", "Where the asymmetry is near 1, Vzz's sign and axis say little."]}, "run_times": {"this_property": ["r²SCAN single point with electric field gradients (5 atoms, 3,645 k-points): 65 s on 4 vCPUs (Intel Xeon).", "r²SCAN single point with electric field gradients on a coarser k-mesh as a check (5 atoms, 1,568 k-points): 32 s on 4 vCPUs (Intel Xeon).", "r²SCAN single point (5 atoms, 784 k-points): 19 s on 4 vCPUs (AMD EPYC).", "Together these used 7.7 vCPU-minutes."]}}